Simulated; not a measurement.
{"formula": "La4SbAs2Se", "space_group": "P2/m", "property": "Mössbauer parameters", "of": {"nucleus": "121Sb"}, "method": {"name": "r²SCAN+rVV10", "program": "dft", "known_error": "In our tests its isomer shifts missed 16 measured ones by 0.5 mm/s on average, and its quadrupole couplings missed 83 measured ones of various elements, three of them Sb's, by 10% in the median."}, "notes": ["The parameters are for atoms at rest. Velocities are for the γ ray of 37.13 keV. The coupling is eQVzz, for the ground level's tabulated quadrupole moment Q of −543 mb (Stone, IAEA, INDC(NDS)-0833, 2021).", "The isomer shift is against InSb, from the density at the nucleus by a straight line that is fitted to the measured shifts of 16 sites. In our tests that line put InSb itself at +0.47 mm/s, and not at zero. How well it ranks similar crystals hasn't been tested.", "Spin–orbit coupling is left out, which can move the gradients at and beside Sb. In our tests it moved some heavy elements' by next to nothing, and Bi's in Bi₂Se₃ by over half."], "caution": "Some of these results are doubtful; see the notes after them.", "values": {"sites": {"Sb": {"isomer_shift_mm_per_s": 1.06, "quadrupole_coupling_mm_per_s": -0.55, "Vzz_1e21_V_per_m2": 1.26, "asymmetry": 0.59, "Vzz_axis": "along a"}}}, "structure": {"cell": {"a": 7.624, "b": 4.41, "c": 7.675, "beta": 109.31}, "sites": [["La", "2m", 0.2486, 0, 0.7383], ["La", "2n", 0.2577, 0.5, 0.2628], ["Sb", "1a", 0, 0, 0], ["As", "1f", 0, 0.5, 0.5], ["As", "1g", 0.5, 0, 0.5], ["Se", "1e", 0.5, 0.5, 0]], "relaxed_in": "r²SCAN+rVV10", "starting_structure": "a calculated one from the Alexandria database"}, "ground_state": {"method": "r²SCAN+rVV10", "program": "dft", "energy_above_hull_meV_per_atom": 16, "magnetic_order": "none"}, "notes_on_the_results": {"notes": ["At Sb, a coarser mesh of k-points changes the quadrupole coupling by 0.04 mm/s.", "By Löwdin's projections, Sb's valence shell holds 1.51 s and 3.88 p electrons, of which the p orbital along the axis of Vzz holds 1.30 electrons, and the two across it 1.29 each on average. These counts move charge from anions to cations, so they compare only between sites with like neighbours, and to about 0.03 electron. In our tests an imbalance of under 0.2 electron followed the gradient poorly. In a few test crystals an s electron was worth about −19 mm/s of shift, and a p electron +1."]}, "run_times": {"this_property": ["r²SCAN+rVV10 single point with electric field gradients, 2 runs (8 atoms): 23 s (768 k-points) and 49 s (1,760 k-points) on 16 vCPUs (AMD EPYC).", "r²SCAN+rVV10 single point (8 atoms, 384 k-points): 23 s on 16 vCPUs (AMD EPYC).", "Together these used 25 vCPU-minutes."]}}